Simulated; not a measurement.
{"formula": "Sr3Ga11", "space_group": "Immm", "property": "plasma frequency and Fermi velocity", "method": {"name": "r²SCAN", "program": "The DFT code and BoltzTraP2 26.3.1", "known_error": "In our tests on 28 metals, its plasma frequencies missed the measured ones by 13% in the median and were mostly too high, most of all in the magnets Fe and FeSn, at 1.7 and 2.6 times the measured."}, "notes": ["BoltzTraP2 interpolated the bands from 2236 irreducible k-points. The sums over the Fermi surface are at 300 K, without spin–orbit coupling. The plasma frequency is Drude's, unscreened. All electrons are taken to have one mean free path λ, which isn't calculated. Correlations that make electrons heavier are left out."], "values": {"plasma_frequency_eV": 4.67, "rms_fermi_velocity_1e5_m_per_s": 7.26, "resistivity_times_mean_free_path_1e-16_ohm_m2": 17.8, "lowest_plasma_frequency_eV": 4.04, "highest_plasma_frequency_eV": 5.12, "resistivity_times_mean_free_path_along_best_axis_1e-16_ohm_m2": 16.1, "resistivity_times_mean_free_path_along_worst_axis_1e-16_ohm_m2": 22.0}, "structure": {"cell": {"a": 4.434, "b": 10.109, "c": 13.26}, "sites": [["Sr", "2a", 0, 0, 0], ["Sr", "4i", 0, 0, 0.3177], ["Ga", "2d", 0.5, 0, 0.5], ["Ga", "4h", 0, 0.2147, 0.5], ["Ga", "8l", 0, 0.2701, 0.1509], ["Ga", "8l", 0, 0.3704, 0.3385]], "relaxed_in": "r²SCAN", "starting_structure": "a calculated one from the Alexandria database"}, "ground_state": {"method": "r²SCAN", "program": "dft", "energy_above_hull_meV_per_atom": 94, "magnetic_order": "none"}, "notes_on_the_results": {"notes": ["The plasma frequency is 5.12 eV along c, 4.80 along a and 4.04 along b, with a root mean square of 4.67. On their own k-mesh, these sums have 0.34 states per eV and atom at the Fermi level.", "The resistivity times λ is 16.1 × 10⁻¹⁶ Ω m² along a, 16.3 along c and 22.0 along b, with a harmonic mean of 17.8."]}, "run_times": {"this_property": ["r²SCAN single point with band energies, 9 runs (14 atoms, 160 k-points): from 11 s (bands at 54 k-points) to 1.7 min (bands at 2,236 k-points) on 16 vCPUs, summing to 6.0 min.", "BoltzTraP2, band interpolation and Boltzmann transport, 5 runs (14 atoms, 6 bands): from 5 s (54 irreducible k-points) to 36 s (2,236 irreducible k-points) on 4 vCPUs (AMD EPYC), summing to 64 s.", "Together these used 1.7 vCPU-hours."]}}